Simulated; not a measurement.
{"material": "amorphous SiO₂/largely crystalline HfO₂ with an oxide layer of Nb, at 3.6×10¹⁴ cations/cm²", "family": "thinner and thicker dipole layers between amorphous silica and largely crystalline hafnia", "design": {"dopant": "Nb", "codopant": null, "share": 50, "cations": 4}, "added_cations_1e14_per_cm2": {"Nb": 3.63}, "method": "Learned potentials made this structure. NEP89 quenched the two films, and PET-MAD relaxed them, and then, with every mass set to 25 u, melted the middle of the stack at 5000 K, held it at 3200 K for 4.5 ps, cooled it to 1400 K in 9 ps and then to 100 K, and relaxed it. r²SCAN at 500 eV (PAW, Γ point, dipole correction) then relaxed it for up to 12 steps, towards 0.12 eV/Å. Atoms tagged 0 stayed where the potentials put them, and those tagged 2 moved as one body. The undoped stacks' and crystalline oxides' values were calculated beforehand in the DFT code, with the same PAW files. A threshold shift is the vacuum step of a blank, which is the same stack with a layer of HfO₂, less this stack's. The blank's layer has as many cations as this one. What HSE06 adds to the blank is taken from a blank with eight. No cell was tested for whether bonds still join the silica to the hafnia.", "check_against_measurements": "At this dose the method failed its check. With La, Al and Y, mean shifts from the blank were 0.165 V off, where predicting no shift gives 0.166, though the three came out in the measured order. From the stack with no layer, which wasn't the check's zero, they were 0.05 V off. The measured values were interpolated or scaled from other doses, and the other elements and quantities are unchecked at this one. No measured shift was compared for Nb.", "limits": "There is no silicon channel, gate metal or fixed charge, and the layer was put at the interface by hand. The potentials have no explicit long-range electrostatics. PET-MAD's energies favour large dipoles more than r²SCAN's do, so it probably exaggerates differences between layers. The slab's free faces can set its gap. The melt's height is fixed by an assumed volume for each oxide, which the added thickness mostly repeats.", "note": "This is one small glass. Its step scatters from glass to glass by 0.6 to 1.2 V, depending on the layer, so only the mean of many is a prediction. A state's shares are as the DFT code divides it among the atoms, and another division would give other shares.", "zero_of_the_shifts": "The blank only adds HfO₂ to HfO₂, which should shift nothing, yet its vacuum step lies 0.21 ± 0.05 V from that of the stack with no layer, for an unknown cause. So the zero of these shifts is unsure by about that much, and those from the blank were mostly more negative than the measured ones.", "threshold_shift_of_all_cells_V": {"mean": -0.245, "standard_error": 0.067, "cells": 128, "mean_from_the_stack_with_no_layer": -0.032}, "r2SCAN": {"vacuum_step_hafnia_less_silica_eV": 0.474, "slab_gap_eV": 1.104, "highest_filled_state_shares": {"Si": 0.0, "O": 0.95, "Hf": 0.05, "Nb": 0.0}, "lowest_empty_state_shares": {"Si": 0.54, "O": 0.46, "Hf": 0.0, "Nb": 0.0}, "threshold_shift_V": -2.13, "largest_force_left_eV_per_angstrom": 0.117, "dopants": {"Nb": {"effective_coordination_number": 4.39, "oxygen_bond_angstrom": 1.903, "share_of_its_oxygens_on_Si": 0.3, "share_of_its_oxygens_on_Hf": 0.8}}, "Si_O_Si_bridges": 42, "oxygens_on_one_Si": 11, "O_O_bonds": 0}, "structure_from_the_learned_potentials": {"cell_angstrom": [10.5, 10.5, 28.0], "elements": "Si O O Si O O Si O O O O O O O O O O O Si Si O Si O O O O Si Si O O Si O O Si Si O Si O Si Si O O O O Si Si O O O O O O O Si Si O O O Si Si Si O O Si O O O Si O O O Si O O O O Hf O O O O Hf O O O O Hf O O O O O O Hf O Hf O O Hf O O O O Hf Hf Hf Hf Hf O Hf Hf Hf Hf O Hf Hf Hf O Hf O O O O Hf O Hf O O O O O O O O O O Hf O O Hf O Hf O O Nb Nb O O Nb O Nb O O O O O O O", "tags": "00100110100011011001000010011011101100100111100001101101110010010111010111121121111211222212122221221222112121112122112211122111221212221122211211111111111111", "positions_angstrom": [[9.808, 4.388, 5.919], [6.827, 3.411, 7.713], [9.861, 7.091, 11.981], [0.954, 9.727, 6.366], [6.502, 7.398, 5.37], [3.132, 7.602, 11.915], [3.003, 4.472, 9.195], [2.878, 5.903, 8.275], [8.739, 7.59, 9.676], [0.759, 0.532, 5.381], [5.803, 4.938, 5.922], [9.678, 7.114, 7.374], [5.484, 5.33, 12.477], [4.348, 1.243, 11.253], [9.866, 4.404, 7.534], [3.613, 8.292, 9.513], [8.442, 1.9, 11.428], [4.779, 7.23, 7.207], [6.358, 0.833, 6.354], [7.584, 1.033, 10.385], [8.28, 4.0, 5.525], [10.03, 7.358, 5.811], [0.396, 3.266, 5.426], [7.738, 0.859, 7.253], [6.137, 4.339, 10.167], [0.888, 8.255, 5.685], [6.811, 3.658, 6.116], [10.154, 7.14, 10.407], [2.406, 9.978, 11.148], [4.859, 0.7, 7.07], [0.024, 4.34, 8.986], [0.865, 7.438, 14.821], [6.058, 2.752, 12.39], [3.263, 0.778, 7.505], [5.861, 3.278, 8.994], [3.297, 4.951, 10.693], [3.914, 7.117, 8.551], [10.159, 9.804, 7.388], [5.607, 1.161, 12.228], [6.037, 6.415, 6.566], [4.265, 3.652, 8.532], [0.008, 3.365, 12.132], [6.413, 1.843, 9.551], [1.563, 3.78, 8.946], [4.007, 4.788, 15.673], [0.844, 1.93, 6.231], [7.196, 6.24, 7.724], [6.655, 10.052, 5.373], [10.175, 5.834, 5.244], [1.911, 1.944, 11.473], [0.114, 5.752, 9.752], [2.39, 1.992, 6.794], [0.994, 8.065, 10.183], [2.901, 0.941, 10.713], [7.415, 8.677, 5.768], [6.292, 8.3, 15.461], [9.441, 3.487, 9.794], [3.03, 0.975, 9.093], [9.21, 0.554, 7.9], [8.287, 7.394, 8.142], [0.981, 2.252, 12.778], [6.299, 2.237, 5.51], [8.869, 8.301, 5.123], [2.444, 8.453, 10.767], [10.222, 1.77, 7.431], [8.028, 4.431, 11.92], [6.676, 0.179, 11.434], [6.408, 4.235, 11.785], [7.6, 8.695, 7.41], [8.737, 0.34, 9.445], [2.43, 9.941, 7.034], [9.114, 3.345, 11.372], [8.733, 6.726, 14.937], [10.412, 1.842, 15.951], [4.918, 3.131, 18.357], [6.245, 9.009, 22.866], [6.649, 3.931, 17.865], [2.151, 6.822, 17.766], [2.747, 9.012, 22.868], [6.096, 0.183, 19.212], [9.847, 7.592, 17.308], [8.783, 4.87, 15.7], [7.655, 8.606, 18.092], [4.492, 6.606, 20.863], [7.802, 5.697, 17.33], [1.603, 5.542, 13.017], [4.49, 2.608, 22.439], [9.743, 6.57, 22.824], [0.994, 9.331, 21.054], [2.743, 3.757, 22.877], [0.969, 10.014, 17.179], [6.241, 1.316, 22.81], [7.861, 1.545, 14.312], [2.744, 10.446, 21.334], [0.986, 1.361, 20.854], [6.246, 10.447, 21.337], [4.489, 1.356, 20.854], [9.311, 9.333, 14.554], [9.745, 10.45, 21.34], [9.745, 9.014, 22.872], [9.843, 5.474, 19.221], [4.494, 9.329, 21.048], [7.994, 1.36, 20.858], [4.495, 7.862, 22.444], [1.048, 5.052, 18.267], [8.279, 8.443, 16.067], [0.991, 2.608, 22.444], [3.51, 5.8, 12.528], [6.238, 3.757, 22.867], [8.406, 6.904, 18.752], [7.918, 0.495, 18.412], [5.981, 1.994, 15.084], [7.996, 7.863, 22.445], [5.625, 1.055, 16.734], [6.242, 5.197, 21.343], [2.742, 5.198, 21.35], [4.306, 6.239, 18.793], [4.726, 7.941, 17.847], [0.994, 7.865, 22.449], [9.742, 1.318, 22.815], [7.134, 3.654, 15.872], [5.268, 0.717, 13.716], [1.781, 2.762, 14.109], [9.744, 5.2, 21.351], [7.997, 6.609, 20.862], [1.051, 0.942, 18.555], [9.748, 0.211, 19.197], [4.89, 5.557, 16.848], [7.994, 4.083, 21.057], [7.998, 9.331, 21.052], [2.842, 4.995, 19.278], [2.744, 6.57, 22.82], [7.843, 2.47, 18.27], [2.74, 1.315, 22.805], [0.993, 4.084, 21.062], [6.247, 6.567, 22.815], [1.26, 8.186, 16.633], [2.823, 0.294, 19.185], [4.489, 4.08, 21.052], [7.992, 2.611, 22.444], [9.741, 3.76, 22.876], [4.53, 1.225, 18.451], [0.103, 0.999, 13.31], [0.99, 6.611, 20.866], [1.567, 2.796, 16.058], [4.661, 7.649, 16.006], [2.558, 4.488, 16.328], [2.729, 1.618, 16.793], [9.378, 0.675, 14.784], [3.202, 8.644, 15.7], [0.005, 6.324, 13.624], [6.188, 5.502, 19.23], [4.591, 3.473, 15.01], [3.958, 6.098, 14.656], [8.42, 0.029, 16.522], [9.81, 4.657, 14.032], [1.082, 2.951, 18.182], [0.038, 4.586, 16.569]]}, "structure_after_r2SCAN": {"cell_angstrom": [10.5, 10.5, 28.0], "elements": "Si O O Si O O Si O O O O O O O O O O O Si Si O Si O O O O Si Si O O Si O O Si Si O Si O Si Si O O O O Si Si O O O O O O O Si Si O O O Si Si Si O O Si O O O Si O O O Si O O O O Hf O O O O Hf O O O O Hf O O O O O O Hf O Hf O O Hf O O O O Hf Hf Hf Hf Hf O Hf Hf Hf Hf O Hf Hf Hf O Hf O O O O Hf O Hf O O O O O O O O O O Hf O O Hf O Hf O O Nb Nb O O Nb O Nb O O O O O O O", "tags": "00100110100011011001000010011011101100100111100001101101110010010111010111121121111211222212122221221222112121112122112211122111221212221122211211111111111111", "positions_angstrom": [[9.808, 4.388, 5.919], [6.827, 3.411, 7.713], [9.861, 7.062, 12.004], [0.954, 9.727, 6.366], [6.502, 7.398, 5.37], [3.184, 7.67, 11.933], [3.01, 4.49, 9.215], [2.878, 5.903, 8.275], [8.744, 7.585, 9.673], [0.759, 0.532, 5.381], [5.803, 4.938, 5.922], [9.678, 7.114, 7.374], [5.508, 5.257, 12.498], [4.351, 0.876, 11.31], [9.866, 4.404, 7.534], [3.603, 8.297, 9.501], [8.471, 1.826, 11.453], [4.779, 7.23, 7.207], [6.358, 0.833, 6.354], [7.586, 1.0, 10.398], [8.28, 4.0, 5.525], [10.03, 7.358, 5.811], [0.396, 3.266, 5.426], [7.738, 0.859, 7.253], [6.166, 4.351, 10.147], [0.888, 8.255, 5.685], [6.811, 3.658, 6.116], [10.132, 7.079, 10.431], [2.181, 9.962, 11.002], [4.859, 0.7, 7.07], [0.008, 4.277, 8.996], [0.987, 7.399, 14.778], [6.002, 2.668, 12.252], [3.263, 0.778, 7.505], [5.865, 3.273, 9.001], [3.346, 5.03, 10.681], [3.914, 7.117, 8.551], [10.159, 9.804, 7.388], [5.625, 1.058, 12.257], [6.037, 6.415, 6.566], [4.265, 3.652, 8.532], [0.055, 3.319, 12.078], [6.411, 1.829, 9.564], [1.571, 3.783, 8.968], [4.167, 4.718, 15.744], [0.844, 1.93, 6.231], [7.196, 6.24, 7.724], [6.655, 10.052, 5.373], [10.175, 5.834, 5.244], [2.032, 1.962, 11.506], [-0.005, 5.659, 9.798], [2.39, 1.992, 6.794], [1.02, 7.902, 10.154], [2.896, 0.872, 10.716], [7.415, 8.677, 5.768], [6.438, 8.148, 15.571], [9.45, 3.354, 9.763], [3.072, 0.998, 9.093], [9.21, 0.554, 7.9], [8.287, 7.394, 8.142], [1.051, 2.255, 12.792], [6.299, 2.237, 5.51], [8.869, 8.301, 5.123], [2.422, 8.421, 10.755], [10.222, 1.77, 7.431], [8.042, 4.339, 11.908], [6.721, 0.113, 11.442], [6.41, 4.173, 11.767], [7.6, 8.695, 7.41], [8.732, 0.321, 9.432], [2.43, 9.941, 7.034], [9.143, 3.266, 11.36], [8.89, 6.59, 14.963], [10.361, 1.893, 15.892], [5.298, 3.083, 18.486], [6.643, 8.985, 22.984], [7.06, 3.761, 17.997], [2.237, 6.723, 17.701], [3.145, 8.988, 22.986], [6.503, 0.094, 19.342], [10.003, 7.526, 17.265], [8.994, 4.706, 15.734], [7.907, 8.492, 18.205], [4.89, 6.582, 20.982], [8.113, 5.537, 17.383], [1.674, 5.535, 12.968], [4.888, 2.584, 22.558], [10.141, 6.546, 22.943], [1.392, 9.307, 21.173], [3.142, 3.733, 22.996], [1.186, 9.917, 17.278], [6.639, 1.291, 22.929], [7.895, 1.399, 14.318], [3.142, 10.422, 21.452], [1.384, 1.336, 20.973], [6.644, 10.422, 21.456], [4.888, 1.332, 20.972], [9.408, 9.239, 14.563], [10.143, 10.426, 21.459], [10.143, 8.99, 22.991], [10.189, 5.469, 19.309], [4.893, 9.305, 21.167], [8.392, 1.335, 20.977], [4.893, 7.838, 22.562], [1.377, 4.971, 18.345], [8.437, 8.332, 16.118], [1.389, 2.584, 22.563], [3.553, 5.855, 12.577], [6.636, 3.733, 22.986], [8.662, 6.762, 18.838], [8.336, 0.268, 18.527], [6.069, 1.879, 15.211], [8.394, 7.838, 22.563], [5.657, 0.913, 16.818], [6.64, 5.173, 21.462], [3.14, 5.174, 21.468], [4.754, 6.122, 18.917], [4.88, 7.844, 17.977], [1.392, 7.84, 22.568], [10.14, 1.294, 22.933], [7.346, 3.466, 15.992], [5.342, 0.688, 13.774], [1.847, 2.793, 14.099], [10.142, 5.176, 21.469], [8.395, 6.584, 20.981], [1.431, 0.885, 18.599], [10.148, 0.132, 19.317], [5.07, 5.504, 16.898], [8.392, 4.058, 21.176], [8.396, 9.307, 21.17], [3.19, 5.024, 19.362], [3.142, 6.545, 22.939], [8.17, 2.248, 18.344], [3.138, 1.291, 22.924], [1.391, 4.06, 21.181], [6.645, 6.543, 22.933], [1.403, 8.111, 16.63], [3.216, 0.286, 19.256], [4.887, 4.056, 21.171], [8.39, 2.587, 22.563], [10.139, 3.735, 22.995], [4.959, 1.15, 18.702], [0.17, 0.988, 13.305], [1.388, 6.587, 20.985], [1.549, 2.798, 16.054], [4.787, 7.552, 16.122], [2.752, 4.369, 16.43], [2.603, 1.516, 16.71], [9.446, 0.593, 14.774], [3.368, 8.573, 15.748], [0.054, 6.302, 13.646], [6.65, 5.457, 19.324], [4.79, 3.425, 15.068], [4.049, 6.019, 14.714], [8.611, -0.09, 16.573], [9.998, 4.569, 14.055], [1.285, 2.884, 18.268], [0.239, 4.495, 16.646]]}, "run_times": ["melt and quench of 2 cells with the learned potential PET-MAD, 64 runs (158 atoms): 1,985 to 5,702 s each on 4 vCPUs (AMD EPYC, Intel Xeon).", "r²SCAN relaxation, 128 runs (158 atoms): 85 to 743 s each on 16 vCPUs (AMD EPYC, Intel Xeon).", "HSE06 single point, 4 runs (158 atoms): 402 to 542 s each on 16 vCPUs (AMD EPYC)."]}